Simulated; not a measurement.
{"formula": "SrAu2Sn3", "space_group": "C2/m", "property": "electric field gradients and quadrupole couplings", "method": {"name": "r²SCAN", "program": "dft", "known_error": "These runs use's own PAW data, which differ from the ground state's."}, "notes": ["The gradients are for atoms at rest. Vzz is the tensor's principal value of largest size. A coupling is the size of eQVzz/h, for the isotope's tabulated quadrupole moment Q (Stone, IAEA, INDC(NDS)-0833, 2021). A site's number counts its element's sites in the structure's order.", "Spin–orbit coupling is left out, which can move the gradients at and beside Au and Sn. In our tests it moved some heavy elements' by next to nothing, and Bi's in Bi₂Se₃ by over half.", "The remaining notes are on the crystal's structure and ground state.", "r²SCAN puts grey tin, the reference for Sn, about 0.1 eV per atom too far below white tin, the metal (against the real difference in Mehl et al., arXiv:2010.07168). So a metal's formation energy can be about 0.1 eV too high for each Sn atom, as our fit to measured intermetallics also finds, with a wide scatter. That changes its energy above the hull only where elemental Sn is a competing phase."], "caution": "Some of these results are doubtful; see the notes after them.", "structure": {"cell": {"a": 17.175, "b": 4.494, "c": 8.596, "beta": 110.36}, "sites": [["Sr", "4i", 0.1275, 0, 0.1091], ["Au", "4i", 0.1953, 0, 0.6474], ["Au", "4i", 0.5006, 0, 0.1641], ["Sn", "4i", 0.0298, 0, 0.6753], ["Sn", "4i", 0.3325, 0, 0.178], ["Sn", "4i", 0.3385, 0, 0.5611]], "relaxed_in": "r²SCAN", "starting_structure": "a calculated one from the Alexandria database"}, "values": {"sites": {"Sr": {"Vzz_1e21_V_per_m2": 3.46, "asymmetry": 0.05, "isotope": "87Sr", "quadrupole_coupling_size_MHz": 25.5, "highest_NQR_line_MHz": 4.25}, "Au1": {"Vzz_1e21_V_per_m2": 12.0, "asymmetry": 0.46, "Vzz_axis": "at 58° to its shortest bond (to Sn)", "isotope": "197Au", "quadrupole_coupling_size_MHz": 158, "highest_NQR_line_MHz": 82.0}, "Au2": {"Vzz_1e21_V_per_m2": -15.6, "asymmetry": 0.32, "Vzz_axis": "towards a neighbouring Au", "isotope": "197Au", "quadrupole_coupling_size_MHz": 207, "highest_NQR_line_MHz": 105}, "Sn1": {"Vzz_1e21_V_per_m2": -12.5, "asymmetry": 0.76}, "Sn2": {"Vzz_1e21_V_per_m2": 7.2, "asymmetry": 0.23}, "Sn3": {"Vzz_1e21_V_per_m2": 7.71, "asymmetry": 0.22}}}, "ground_state": {"method": "r²SCAN", "program": "dft", "energy_above_hull_meV_per_atom": 66, "magnetic_order": "none"}, "notes_on_the_results": {"notes": ["By Löwdin's projections in the DFT code, Au1's d orbitals hold 9.60 electrons, and dxy + dx²−y² − (dxz + dyz)/2 − dz² is −0.07, with z along the axis of Vzz; Au2's d orbitals hold 9.63 electrons, and dxy + dx²−y² − (dxz + dyz)/2 − dz² is −0.03, with z along the axis of Vzz. These counts move charge from anions to cations, so they compare only between sites with like neighbours, and to about 0.03 electron. A positive imbalance makes Vzz more positive, but uneven p orbitals, which aren't counted, often outweigh it.", "The gradient at Au1 and Au2 is less sure than the known error says. Those of linear gold(I) were 11 to 38% too small, and those of square-planar gold(III) up to 1.9 mm/s off, most of all where the measured one is near zero.", "At Sr, Sn1, Sn2 and Sn3, a coarser mesh of k-points may change the gradient by up to a quarter, or by 0.04 × 10²¹ V/m² where it is small."]}, "run_times": {"this_property": ["r²SCAN single point with electric field gradients (12 atoms, 648 k-points): 38 s on 16 vCPUs (Intel Xeon).", "r²SCAN single point with electric field gradients on a coarser k-mesh as a check (12 atoms, 360 k-points): 2.8 min on 4 vCPUs (Intel Xeon).", "r²SCAN single point (12 atoms, 360 k-points): 30 s on 16 vCPUs (AMD EPYC).", "Together these used 29 vCPU-minutes."]}}